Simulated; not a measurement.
{"formula": "ZnInF3", "space_group": "Pm-3m", "property": "lattice thermal conductivity", "of": {"temperature_K": 300}, "method": {"name": "the phonons' Boltzmann equation with three-phonon, four-phonon and isotope scattering, and wave-like tunnelling between branches, on forces from r²SCAN", "program": "The DFT code, phono3py 4.13 and FourPhonon 1.3, with our own scripts for the force constants", "known_error": "In our tests near 300 K, some in PBEsol, crystals that were too anharmonic for this method or had imaginary modes came out at 0.3 to 4 times the measured value."}, "notes": ["The crystal is taken as perfectly ordered, and any mixing of its elements on one kind of site, as in a solid solution, would usually lower the conductivity, and greatly if their masses differ widely.", "Wavevectors q are in the reciprocal axes of the conventional cell.", "The remaining notes are on the crystal's structure and ground state.", "The gap of a halide in r²SCAN is typically 25 to 35% too narrow, by our tests."], "caution": "Some of these results are doubtful; see the notes after them.", "values": {"conductivity_W_per_m_K": null}, "structure": {"cell": {"a": 4.116}, "sites": [["Zn", "1a", 0, 0, 0], ["In", "1b", 0.5, 0.5, 0.5], ["F", "3d", 0.5, 0, 0]], "relaxed_in": "r²SCAN", "starting_structure": "a calculated one from the Alexandria database"}, "ground_state": {"method": "r²SCAN", "program": "dft", "energy_above_hull_meV_per_atom": 68, "magnetic_order": "none"}, "notes_on_the_results": {"notes": ["The conductivity isn't settled, since at 300 K the calculated widths of its phonons are on average 31.2% of their frequencies, counting none as over 100%, and we trust this perturbation theory only up to 8%. Without four-phonon scattering, whose calculated rates are unsure once they are so high, the mean width would be 9.8%. The fitted force constants give no imaginary phonon.", "The solution itself came to 0.98 W/(m K), as a mean over directions. That and the figures below may be far off, and count as no values. In our tests, crystals that were too anharmonic mostly came out at 0.4 to 0.9 times their measured conductivities, but CuI at 4 times. The force constants were fitted to the forces in 74 randomly displaced supercells, with Born charges found by perturbation theory with r²SCAN.", "The heat capacity is 2.76 MJ/(m³ K). In displacements as large as classical thermal motion's, the cubic forces are 22% of the harmonic ones. The strongest bonds set that figure, which says little of a loosely held atom. Over all the modes, most of which carry little heat, the phonons' widths are on average 31.2% of their frequencies, and would be 9.8% without four-phonon scattering. Four-phonon collisions make 37% of the scattering of those that carry the heat.", "Half of the heat is carried by phonons below 176 cm⁻¹, and nine tenths below 304, in a spectrum that reaches 472. Half is carried by free paths of over 0.47 nm, in modes that hold 15% of the heat capacity. Half is carried by phonons that are faster than 2.2 km/s, and half by those that live longer than 0.24 ps. These medians follow whichever modes still carry the heat, so more scattering can raise them.", "By frequency, in steps of 50 cm⁻¹ from zero, the shares of the heat are 6, 15, 18, 28, 10, 12 and 8%, with 3% above 350. By branch, counted from the lowest at each wavevector, the first 6 carry 1, 1, 4, 7, 14 and 5%, and the other 9 together 67%.", "These are the 8 modes with the largest shares of the heat on this mesh of 2,197 wavevectors, each with its number of equivalent wavevectors, its frequency, speed and lifetime, and their joint share: branch 5 at q = (1/13, 1/13, 0), ×12, 39 cm⁻¹, 4.1 km/s, 0.51 ps, 1.1%; branch 5 at q = (1/13, 0, 0), ×6, 28 cm⁻¹, 4.3 km/s, 0.82 ps, 1.1%; branch 12 at q = (5/13, 4/13, 3/13), ×48, 237 cm⁻¹, 3.2 km/s, 0.24 ps, 0.7%; branch 9 at q = (6/13, 5/13, 4/13), ×48, 182 cm⁻¹, 2.9 km/s, 0.27 ps, 0.7%; branch 5 at q = (2/13, 1/13, 0), ×24, 58 cm⁻¹, 3.3 km/s, 0.32 ps, 0.7%; branch 10 at q = (5/13, 4/13, 3/13), ×48, 185 cm⁻¹, 2.6 km/s, 0.33 ps, 0.7%; branch 10 at q = (6/13, 4/13, 3/13), ×48, 187 cm⁻¹, 2.6 km/s, 0.32 ps, 0.7%; branch 10 at q = (5/13, 4/13, 1/13), ×48, 186 cm⁻¹, 2.5 km/s, 0.35 ps, 0.7%. The modes nearest Γ also stand for the longer waves that the mesh misses, so their shares, and those of the lowest frequencies, depend on the mesh. The four-phonon rates are sampled at random, so the lifetime and share of a mode that is scattered mostly that way can be far off.", "It would be 57% higher without four-phonon scattering, the same with one isotope of each element, and 1% higher by relaxation times. Tunnelling between modes gives 56% of it, or 0.55 W/(m K), which is left out of the shares of the heat above. In grains of 100 nm, whose walls scatter every phonon, it is 0.98 W/(m K), or 100% as much. That includes 0.55 W/(m K) of tunnelling, which was calculated again with the walls' scattering added to the modes' widths. Of the heat in those grains, tunnelling aside, half is carried below 176 cm⁻¹ and nine tenths below 304, and the lowest three branches carry 6%. Tunnelling isn't calculated again for the mean values without four-phonon scattering and with one isotope of each element, but is held at 0.55 W/(m K).", "By the fitted force constants, the lowest optical mode at Γ is 11 cm⁻¹, with 52% of its kinetic energy on F and 43% on In; and the lowest mode of the waves that double the cell, at X, is 32 cm⁻¹, moving the atoms mostly across the wavevector, with 98% of its kinetic energy on In. Under 40 cm⁻¹ the fit can be off by tens of cm⁻¹, and can hide a weak instability. A mode can be low because its atoms are heavy, so these shares needn't show which atom is held most loosely.", "At 300 K its phonons are strongly damped. Heat then also shifts their frequencies, which is left out, and can change the value by a third or more.", "In its harmonic spectrum, by frozen waves, a mode at Γ or on the zone's boundary is too soft, beside the calculation's noise, to be sure of its frequency or that it's real."]}, "run_times": {"this_property": ["Drawing of randomly displaced supercells: 1 s on 4 vCPUs (AMD EPYC).", "r²SCAN single point, 78 runs: from 4 s (20 atoms, 2×2×2 k-mesh) to 26 s (30 atoms, 18 k-points) on 4 vCPUs, summing to 16 min.", "r²SCAN DFPT permittivity and Born charges with their ground state (5 atoms, 128 k-points, further k-points of its own for the field's response): 25 s on 4 vCPUs (Intel Xeon).", "phono3py and FourPhonon, phonon Boltzmann transport with three-phonon scattering and randomly sampled four-phonon processes, after a fit of force constants to given forces (5 atoms, 2,197 three-phonon q-points): 71 s on 16 vCPUs (AMD EPYC).", "Together these used 86 vCPU-minutes."]}}